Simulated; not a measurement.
{"formula": "K2Te", "space_group": "Fm-3m", "property": "point defect", "of": {"defect": "interstitial K"}, "method": {"name": "DD-RSH-CAM supercell at one k-point, with the atoms held where r²SCAN+rVV10 left them after a search in PBEsol, and corrected for its size", "program": "VASP 6.6.1, with our DFT code for the band gap and the permittivities, and pydefect 0.10.1 for the correction"}, "notes": ["Charges from +1 to −1 were calculated, in a supercell of 48 atoms whose images lie 14.1 Å apart. There, at one mean-value k-point, away from Γ, VASP relaxed six defect structures with PBEsol, and then, with r²SCAN+rVV10, the best at each charge that the defect held. A relaxation stops, often at its first step in the second functional, once it is predicted to gain under 4 meV more in the first or 8 meV in the second, and that gain is counted. One that runs out of steps may have up to 50 meV left. The size correction (after Kumagai and Oba) uses a static permittivity of 5.4.", "Only the nearest neighbours are listed, so longer bonds may be left out.", "A shallow level's depth isn't the hybrid's own, since the model takes its mass and permittivity from the study in r²SCAN.", "The remaining notes are on the crystal's structure and ground state.", "The gap in r²SCAN+rVV10 is typically 20 to 30% too narrow, by our tests.", "With spin–orbit coupling a gap in r²SCAN+rVV10 is usually too narrow, so it needn't be nearer the real one than the gap without."], "caution": "Some of these results are doubtful; see the notes after them.", "values": {"host_band_gap_eV": 4.23, "stable_charges": [1, 0], "transition_levels": [{"charges": "+1/0", "above_valence_band_eV": 4.09, "below_conduction_band_eV": 0.14, "kind": "shallow donor"}]}, "structure": {"cell": {"a": 8.12}, "sites": [["K", "8c", 0.25, 0.25, 0.25], ["Te", "4a", 0, 0, 0]], "relaxed_in": "r²SCAN+rVV10", "starting_structure": "a measured one from the Crystallography Open Database"}, "ground_state": {"method": "r²SCAN+rVV10", "program": "our DFT code", "energy_above_hull_meV_per_atom": 0, "magnetic_order": "none"}, "notes_on_the_results": {"notes": ["VASP then ran DD-RSH-CAM on two of the defect's structures and on the perfect cell, with the atoms held. Those are the states that were stable in r²SCAN or might become so, and the hybrid hasn't tested any other charge. The valence-band top is the perfect cell's highest level, moved by r²SCAN's step from its k-point to the true top, and the gap of 4.2 eV is DD-RSH-CAM's by our DFT code. These values leave out spin–orbit coupling, which narrows the ground state's gap by 0.21 eV. DD-RSH-CAM's share of exact exchange falls from 100% at short range to 31% at long range, which is the inverse of the crystal's electronic permittivity, and is half way between at 0.5 Å.", "As the Fermi level rises through the gap, the defect's charge goes from +1 to 0. (+1/0) is shallow: no deeper state of its electron was found, and a hydrogen-like model with a calculated band mass of 0.31 free-electron masses binds it by roughly 0.14 eV. No negative state was found to be stable in the gap.", "Counting from the valence-band top, the study from r²SCAN+rVV10's energies, in HSE06's gap of 3.0 eV, has (+1/0) shallow, about 0.14 eV from the conduction-band bottom by a hydrogen-like model.", "At a charge of +1, it has 8 K at 3.69 Å and 6 Te at 3.87 to 3.93 Å.", "In DD-RSH-CAM some of the charge is in a band at a charge of 0, so that state is left out.", "These further numbers aren't settled. A state at a charge of 0 isn't counted, since some of the charge is in a band. If it is counted, then by DD-RSH-CAM's own states, at +1 and 0, (+1/0) lies 0.38 eV below the conduction-band bottom. The energy of so spread an electron depends on the cell. At its one k-point, the perfect crystal's lowest empty level lies 0.32 eV above the conduction-band bottom, and the electron gains up to 0.42 eV by exchange with itself.", "Another form of this crystal is 1 meV per atom lower, so this one may be unstable to a distortion that this supercell can't hold."], "on_the_method": {"known_error": "This sort of defect wasn't checked systematically, but donors' levels deeper than 0.1 eV were 0.4 eV from measured ones on average, and anion vacancies' 0.2 eV."}}, "run_times": {"this_property": ["Our DFT code, r²SCAN DFPT permittivity and Born charges with their ground state (3 atoms, 5×5×5 k-mesh, further k-points of its own for the field's response): 7 s on 4 vCPUs (AMD EPYC).", "Our DFT code, RPA@r²SCAN dielectric matrix at one q-point with its ground state (3 atoms, 4 k-points, 1,201 empty bands, 150 eV screening cutoff): 8 s on 16 vCPUs (Intel Xeon).", "Our DFT code, DD-RSH-CAM single point (3 atoms, 4×4×4 k-mesh): 6 s on 16 vCPUs (AMD EPYC).", "Our DFT code, DD-RSH-CAM's screened stand-in single point with band energies (3 atoms, 4×4×4 k-mesh, bands at 1 k-point): 6 s on 16 vCPUs (AMD EPYC).", "Our DFT code, r²SCAN single point, 2 runs (3 atoms): 4 s (4×4×4 k-mesh) and 4 s (7×7×7 k-mesh) on 4 vCPUs (AMD EPYC).", "Our DFT code, r²SCAN single point with band energies, 2 runs (3 atoms, 4×4×4 k-mesh): 3 s (bands at 12 k-points) and 4 s (bands at 33 k-points) on 4 vCPUs (AMD EPYC).", "Our DFT code, HSE06 single point with band energies (3 atoms, 4×4×4 k-mesh, bands at 1 k-point): 10 s on 16 vCPUs (AMD EPYC).", "Our DFT code, r²SCAN single point with band energies (3 atoms, 5×5×5 k-mesh, bands at 4 k-points): 5 s on 4 vCPUs (AMD EPYC).", "Our DFT code, r²SCAN DFPT Γ-point phonons, permittivity and Born charges with their ground state (3 atoms, 5×5×5 k-mesh, further k-points of its own for the field's response): 17 s on 4 vCPUs (AMD EPYC).", "pydefect, finite-size charge corrections, 7 runs: 2 to 3 s each on 4 vCPUs, summing to 15 s.", "Its runs, timed or not, include those on the perfect crystal, and the semilocal search for the defect's structures."]}}